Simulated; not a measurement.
{"formula": "K2Pb(OH)6", "space_group": "R-3", "property": "electronic permittivity and Born charges", "method": {"name": "HSE06 perturbation theory, with the ions held, on the structure from r²SCAN", "program": "dft", "known_error": "In our tests of HSE06 on 19 crystals without moments, the electronic permittivity was typically 2% from the measured one, and at worst 35% too low, but no tested crystal was molecular or hydrogen-bonded."}, "notes": ["The indices and the reflectance, at normal incidence, hold well below the gap and above the vibrations, and the polarisability is by Clausius and Mossotti's relation. A single permittivity is a mean over directions, and the single index and the reflectance follow from the mean electronic permittivity. The principal indices are listed lowest first, and the birefringence is their spread.", "Tensors have x along a and y in the plane of a and b, and a Born tensor is that of the atom at its site's listed position, with a row for each direction of the field.", "The structure's stability wasn't tested in HSE06.", "The values leave out spin–orbit coupling.", "The remaining notes are on the crystal's structure and ground state.", "The gap in r²SCAN is typically 20 to 30% too narrow, by our tests."], "values": {"electronic_permittivity": 2.78, "refractive_index": 1.67, "principal_refractive_indices": [1.654, 1.654, 1.695], "birefringence": 0.04, "reflectance_below_the_gap": 0.063, "electronic_polarisability_Å3_per_formula_unit": 14.5, "electronic_permittivity_tensor": [[2.74, 0, 0], [0, 2.74, 0], [0, 0, 2.87]], "born_charges_e": [{"site": "K", "mean": 1.19, "tensor": [[1.2, 0.01, 0], [-0.01, 1.2, 0], [0, 0, 1.17]]}, {"site": "Pb", "mean": 3.76, "tensor": [[3.57, 0.03, 0], [-0.03, 3.57, 0], [0, 0, 4.13]]}, {"site": "O", "mean": -1.56, "tensor": [[-1.47, -0.05, 0.35], [-0.17, -1.51, 0.28], [0.4, 0.19, -1.72]]}, {"site": "H", "mean": 0.54, "tensor": [[0.59, -0.32, -0.31], [-0.19, 0.4, 0.23], [-0.3, 0.34, 0.64]]}]}, "structure": {"cell": {"a": 6.641, "c": 12.839}, "sites": [["K", "6c", 0, 0, 0.2875], ["Pb", "3a", 0, 0, 0], ["O", "18f", 0.0293, 0.4472, 0.762], ["H", "18f", 0.0018, 0.449, 0.1953]], "relaxed_in": "r²SCAN", "starting_structure": "a calculated one from the Materials Project"}, "ground_state": {"method": "r²SCAN", "program": "dft", "energy_above_hull_meV_per_atom": 0, "magnetic_order": "none"}, "run_times": {"this_property": ["HSE06 single point (15 atoms, 3×3×3 k-mesh): 6 s on 16 vCPUs (AMD EPYC).", "HSE06 DFPT permittivity and Born charges with their ground state (15 atoms, 3×3×3 k-mesh, further k-points of its own for the field's response): 32 s on 16 vCPUs (AMD EPYC).", "Together these used 10 vCPU-minutes."]}}